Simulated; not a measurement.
{"formula": "Tl2BaS2", "space_group": "R-3m", "property": "relaxed structure and formation energy", "method": {"name": "r²SCAN+rVV10", "program": "our DFT code", "known_error": "On layered crystals in our tests, it missed measured formation enthalpies by 0.08 eV per atom and volumes by 1.9% on average. Its competing phases and elements may have used any of our builds. Put on one zero, their energies agreed within 0.13 meV per atom in nine of ten, but about one magnetic run in fifty ended in another state."}, "notes": ["A learned potential took the relaxation's first steps, and DFT finished it. No distortion of lower symmetry was looked for, except any that an order of spins or orbitals brings, so the crystal may be unstable against one.", "The values with spin–orbit coupling rest on a further run, with no atom moved. All the others leave it out. In our tests on six compounds, our DFT code and VASP differed by 0.01 eV per atom on average in the coupling's effect on the formation energy.", "The hull is built from a list of measured and predicted phases of these elements, in the same method. Most of those were relaxed by a learned potential and then loosely by DFT, which in a few left the potential's cell as it was.", "Without spin–orbit coupling, which lowers free atoms of Tl, Pb, Bi and Po, the cohesive energy is too high.", "The formation energy is relative to hcp Tl, bcc Ba and orthorhombic S₈.", "Our list of phases has no other structure of this formula, so none was compared.", "The gap in r²SCAN+rVV10 is typically 20 to 30% too narrow, by our tests.", "With spin–orbit coupling a gap in r²SCAN+rVV10 is usually too narrow, so it needn't be nearer the real one than the gap without."], "structure": {"cell": {"a": 4.388, "c": 27.789}, "sites": [["Tl", "6c", 0, 0, 0.2102], ["Ba", "3a", 0, 0, 0], ["S", "6c", 0, 0, 0.3999]], "relaxed_in": "r²SCAN+rVV10", "before_relaxation": {"source": "a calculated one from the Open Quantum Materials Database", "space_group": "R-3m", "cell": {"a": 4.445, "c": 28.926}, "sites": [["Tl", "6c", 0, 0, 0.2139], ["Ba", "3a", 0, 0, 0], ["S", "6c", 0, 0, 0.3977]]}}, "values": {"formation_energy_eV_per_atom": -1.226, "energy_above_hull_meV_per_atom": 4, "cohesive_energy_eV_per_atom": 3.84, "band_gap_eV": 1.93, "gap_is_direct": false, "least_direct_gap_eV": 1.97, "density_g_per_cm3": 6.56, "volume_Å3_per_atom": 30.89, "magnetic_order": "none", "formation_energy_with_spin_orbit_eV_per_atom": -1.181, "band_gap_with_spin_orbit_eV": 1.75, "least_direct_gap_with_spin_orbit_eV": 1.75, "dimensions_of_bonding": 2, "is_polar": false, "nearest_neighbours_Å": {"Tl–S": 2.98, "Ba–S": 3.14}, "neighbours": {"Tl": "3 S at 2.98 Å and 3 Tl at 3.50 Å", "Ba": "6 S at 3.14 Å [BaS₆ octahedron]", "S": "3 Tl at 2.98 Å and 3 Ba at 3.14 Å"}, "lowest_mixture_of_other_formulas": [{"formula": "Tl2S", "space_group": "P3", "share_of_atoms": 0.6, "formation_energy_eV_per_atom": -0.418, "structure_is_from": "the Materials Project"}, {"formula": "BaS", "space_group": "Fm-3m", "share_of_atoms": 0.4, "formation_energy_eV_per_atom": -2.448, "structure_is_from": "the Materials Project"}], "energy_above_that_mixture_meV_per_atom": 4}, "notes_on_the_results": {"notes": ["Through its 3 S, Tl shares edges with 3 Ba, and corners with 6 Tl (Tl–S–Tl 95°) and 3 Ba. Through its 6 S, Ba shares edges with 6 Tl and 6 Ba, and corners with 6 Tl.", "The strongest bonds, judged by their lengths, form layers, and the shortest contact between those is Tl–Tl at 3.50 Å.", "The relaxed crystal is itself among the listed phases, one from OQMD.", "No moments survive from a start with parallel spins.", "The band gap is indirect, from Γ to the zone-boundary point k = (0.5, 0, 0.5). The least direct gap lies at Γ. Here k is in the reciprocal axes of the conventional cell."]}, "run_times": {"relaxation_and_ground_state": ["The learned potential PET-MAD, first guess at the structure, which DFT may not use (5 atoms): 18 s on 4 vCPUs (AMD EPYC).", "Our DFT code, r²SCAN+rVV10 single point, 2 runs (5 atoms): 8 s (49 k-points) and 9 s (50 k-points, spin-polarised) on 4 vCPUs (Intel Xeon).", "Our DFT code, r²SCAN+rVV10 relaxation (5 atoms, 50 k-points, 7 steps): 12 s on 4 vCPUs (Intel Xeon).", "Our DFT code, r²SCAN+rVV10 relaxation (5 atoms, 338 k-points, 5 steps): 7 s on 16 vCPUs (Intel Xeon).", "Our DFT code, r²SCAN+rVV10 single point with band energies, 2 runs (5 atoms, 64 k-points): 6 s (bands at 9 k-points) and 10 s (bands at 48 k-points) on 4 vCPUs (Intel Xeon).", "Our DFT code, r²SCAN+rVV10+SOC single point with band energies (5 atoms, 49 k-points, bands at 9 k-points): 15 s on 4 vCPUs (Intel Xeon).", "Our DFT code, r²SCAN+rVV10+SOC single point with band energies (5 atoms, 49 k-points, with a search for the band edges over many further k-points): 5 s on 16 vCPUs (Intel Xeon).", "Together these used 8.4 vCPU-minutes."]}}